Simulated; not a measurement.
{"formula": "Ta2O5", "space_group": "C2/c", "property": "core-level binding energy in X-ray photoemission", "of": {"line": "O 1s"}, "method": {"name": "HSE06 without the valence electrons' spin–orbit coupling, with a core electron taken out of one atom in a supercell of 84 atoms, and the valence electrons relaxed (ΔSCF)", "program": "dft", "known_error": "In our tests without moments, this calculation in HSE06 missed 25 measured lines of B to Ti by 0.45 eV on average, mostly on the low side."}, "notes": ["The hole leaves the supercell charged. The DFT code adds 0.40 eV for its periodic images, with the electrons' permittivity of 4.8 to 5.7 that it gives in r²SCAN.", "Counted from the valence band's top, an energy tells as much of that top as of the atom's charge, and a spectrum that is counted from the Fermi level would lie higher.", "The sites of O are numbered as the structure lists them, and a value without a site is the mean over its atoms.", "The energies are the calculation's own, with no measured line to set their scale. In the supercell, the DFT code's search for a lower state of the electrons was off. Satellites, vibrations and surfaces are left out.", "The remaining notes are on the crystal's structure and ground state.", "In a wide-gap oxide of Ti, V, Nb, Ta, Mo or W, the gap in r²SCAN is typically 0 to 15% below the measured edge of absorption, by our tests."], "structure": {"cell": {"a": 12.82, "b": 4.867, "c": 5.534, "beta": 103.83}, "sites": [["Ta", "8f", 0.1403, 0.2463, 0.2653], ["O", "4e", 0, 0.1032, 0.25], ["O", "8f", 0.1103, 0.4452, 0.975], ["O", "8f", 0.2049, 0.0707, 0.6276]], "relaxed_in": "r²SCAN", "starting_structure": "a calculated one from the Open Quantum Materials Database"}, "values": {"binding_energy_from_the_valence_band_top_eV": 526.59, "binding_energy_from_the_valence_band_top_by_site_eV": {"O1": 526.68, "O2": 526.42, "O3": 526.7}, "counted_from": "the valence band's top"}, "ground_state": {"method": "r²SCAN", "program": "dft", "energy_above_hull_meV_per_atom": 0, "magnetic_order": "none"}, "notes_on_the_results": {"notes": ["The same calculation in plain r²SCAN gives a mean of 527.99 eV. Part of that difference is the core's own, and alike in all of the element's crystals."]}, "run_times": {"this_property": ["HSE06 single point (14 atoms, 36 k-points): 13 s on 16 vCPUs (AMD EPYC).", "r²SCAN DFPT permittivity and Born charges with their ground state (14 atoms, 60 k-points, 60-point k-mesh for the density and further k-points of its own for the field's response): 10 s on 16 vCPUs (AMD EPYC).", "pydefect, image-charge correction: 1 s on 4 vCPUs (AMD EPYC).", "HSE06 ΔSCF core-level binding energy from a ground state and a spin-polarised core-hole run, 3 runs (84 atoms, 9 k-points): 29 to 57 min each on 32 vCPUs (AMD EPYC), summing to 2.3 h.", "r²SCAN single point (14 atoms, 54 k-points): 11 s on 4 vCPUs (AMD EPYC).", "r²SCAN ΔSCF core-level binding energy from a ground state and a spin-polarised core-hole run, 3 runs (84 atoms, 9 k-points): 1.8 to 2.4 min each on 16 vCPUs (AMD EPYC), summing to 6.1 min.", "Together these used 77 vCPU-hours."]}}